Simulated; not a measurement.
{"formula": "HfMn4P2", "space_group": "P4_2/mnm", "property": "magnetocrystalline anisotropy and orbital moments", "method": {"name": "r²SCAN with spin–orbit coupling, in the projected form, by second variation, summed by tetrahedra, without the spins' canting", "program": "dft", "known_error": "On 20 ferromagnetic metals in our tests, given their measured structures and orders, it had the measured easy direction for 16 and the anisotropy constant within a factor of two for 10, but another order can reverse its sign. r²SCAN has no unique form for spins that can tilt. On 60 random magnets with small cells, in the DFT code but with smearing, older PAW data and coarser k-meshes, the spin–orbit part in its multicollinear form, which we trust less, differed from the projected form's by a median of 21%, and had the other sign for 6."}, "notes": ["With so heavy an element, second variation can be a third off a self-consistent result.", "The anisotropy is for 0 K, and includes the dipolar energy. We haven't tested the orbital moments against measurements.", "The remaining notes are on the crystal's structure and ground state.", "r²SCAN can give a metal moments that are too large, or that the real one lacks, and can choose the wrong order."], "structure": {"cell": {"a": 6.945, "c": 3.737}, "sites": [["Hf", "2a", 0, 0, 0], ["Mn", "8i", 0.1561, 0.5903, 0], ["P", "4f", 0.2892, 0.2892, 0]], "relaxed_in": "r²SCAN", "starting_structure": "a calculated one, made by putting other elements into a structure from the Materials Project or the Crystallography Open Database and relaxing it with the learned potential PET-OMat"}, "values": {"anisotropy_constant_MJ_per_m3": 0.99, "anisotropy_energy_meV_per_magnetic_atom": 0.14, "easy_axis": "c", "direction_is_clear_of_the_k_point_error": true, "orbital_moments_μB": {"spins along c": {"Hf": -0.002, "Mn": 0.031}, "spins along a": {"Hf": -0.006, "Mn": 0.022}}}, "ground_state": {"method": "r²SCAN", "program": "dft", "energy_above_hull_meV_per_atom": 59, "magnetic_order": "antiferromagnetic"}, "notes_on_the_results": {"notes": ["In the calculated order, spins are parallel out to 2.50 Å, and opposed in all of the Mn–Mn pairs at 2.57 Å. The real crystal's pattern can be another.", "Spin–orbit coupling is added to the collinear state by second variation. In r²SCAN the spin moments within atomic spheres are Hf ±0.08, Mn ±2.29 μB.", "The easy axis is c. Spins at right angles to it, along a, cost 0.139 meV per magnetic atom more, so K = 0.99 MJ/m³, to within about 0.02 from the k-points and how they are summed.", "In meV per magnetic atom, the energy along a less that along c is made of +0.173 from spin–orbit coupling in second variation with smearing, +0.005 from removing the smearing and −0.039 from the dipolar fields between the atoms (without a sample's shape). Half the change in each element's spin–orbit energy is Hf +0.047, Mn +0.125, P −0.002. That splits what two elements cause together equally between them, and would add up to the first part if second order were exact.", "Orbital moments are means over a site's atoms, projected on orthogonalised (Löwdin) atomic orbitals, in second variation, and positive where parallel to the atom's spin.", "The dipolar part is summed over the spin density of the run without spin–orbit coupling. It leaves out each atom's field on itself, taking an atom to be all the points that lie nearest to it.", "In its projected form, r²SCAN sees the spin density only along the direction that is being tested, so a tilt of the spins away from that direction has no exchange field. Symmetry lets the spins cant when they lie along some of these directions. The projected form leaves out the energy of that canting, which can exceed the whole anisotropy, and reverse its sign.", "The finest k-mesh has 2,000 points. The directions' energies are summed on it by tetrahedra, which have no smearing but converge more slowly with the k-mesh. The density, the spin and orbital moments and the elements' shares have a Gaussian smearing of 0.1 eV. The PAW data and the cutoff, of 528 eV, are the defaults of the DFT code."]}, "run_times": {"this_property": ["r²SCAN single point (14 atoms, 250 k-points, spin-polarised): 18 s on 8 vCPUs (Intel Xeon).", "NumPy and SciPy, dipolar sum over the spin density: 4 s on 8 vCPUs (Intel Xeon).", "r²SCAN single point with force-theorem magnetic anisotropy, continued from the converged state (14 atoms, 250 k-points, 2,000-point k-mesh for the non-self-consistent bands, spin-polarised): 3.7 min on 8 vCPUs (Intel Xeon).", "Together these used 33 vCPU-minutes."]}}